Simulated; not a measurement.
{"formula": "Ga7AlO12", "space_group": "P-1", "property": "point defect", "of": {"defect": "Pm on Ga's site", "site": ["Ga", "2i", 0.2768, 0.0415, 0.0368]}, "method": {"name": "HSE06 supercell at one k-point, with the atoms held where r²SCAN left them after a search in PBEsol, and corrected for its size, with the 4f electrons of Pm held in the core, as many as Pm³⁺ has", "program": "VASP 6.6.1, with our DFT code for the band gap and the permittivities, and pydefect 0.10.1 for the correction", "known_error": "This sort of defect wasn't checked systematically, but donors' levels deeper than 0.1 eV were 0.3 eV from measured ones on average, and anion vacancies' 0.5 eV; any level at which the 4f shell of Pm gains or loses an electron is missing, and so is any charge that needs one; it binds localised holes less deeply than our study in r²SCAN, by up to 2 eV in the widest gaps."}, "notes": ["An electron that might trap itself beside it wasn't sought.", "The remaining notes are on the crystal's structure and ground state.", "The gap in r²SCAN is typically 20 to 30% too narrow, by our tests."], "caution": "Some of these results are doubtful; see the notes after them.", "values": {"stable_charges": null, "transition_levels": null}, "structure": {"cell": {"a": 7.48, "b": 7.593, "c": 8.363, "alpha": 72.73, "beta": 75.3, "gamma": 67.4}, "sites": [["Ga", "2i", 0.0273, 0.291, 0.2881], ["Ga", "2i", 0.0935, 0.0899, 0.7048], ["Ga", "2i", 0.1635, 0.6586, 0.0444], ["Ga", "2i", 0.2259, 0.4576, 0.4614], ["Ga", "2i", 0.2768, 0.0415, 0.0368], ["Ga", "2i", 0.3427, 0.8434, 0.4545], ["Ga", "2i", 0.4102, 0.4113, 0.7969], ["Al", "2i", 0.4709, 0.21, 0.2102], ["O", "2i", 0.0376, 0.3103, 0.5267], ["O", "2i", 0.0516, 0.276, 0.0557], ["O", "2i", 0.1235, 0.8831, 0.618], ["O", "2i", 0.1249, 0.8677, 0.1315], ["O", "2i", 0.197, 0.4721, 0.6954], ["O", "2i", 0.2207, 0.4358, 0.2195], ["O", "2i", 0.2924, 0.0622, 0.2753], ["O", "2i", 0.3099, 0.0189, 0.8047], ["O", "2i", 0.3752, 0.6338, 0.3697], ["O", "2i", 0.3802, 0.6229, 0.878], ["O", "2i", 0.4496, 0.2231, 0.4359], ["O", "2i", 0.4619, 0.1936, 0.9779]], "relaxed_in": "r²SCAN", "starting_structure": "an ordered model of a disordered alloy, made by putting other elements into a structure from the Materials Project or the Crystallography Open Database and relaxing it with the learned potential PET-OMat"}, "ground_state": {"method": "r²SCAN", "program": "our DFT code", "energy_above_hull_meV_per_atom": 2, "magnetic_order": "none"}, "notes_on_the_results": {"notes": ["Charges from +2 to −2 were calculated, in a supercell of 120 atoms whose images lie 9.7 Å apart. There, at one mean-value k-point, away from Γ, VASP relaxed 17 defect structures with PBEsol, and then, with r²SCAN, the best at each charge that the defect held. A relaxation stops, often at its first step in the second functional, once it is predicted to gain under 4 meV more in the first or 8 meV in the second, and that gain is counted. One that runs out of steps may have up to 50 meV left. The size correction (after Kumagai and Oba) uses a static permittivity of 9.6 to 12.1 by axis. Of three sites it is on the one that is lowest at a charge of 0, by 0.55 and 0.57 eV in PBEsol. Its other charges were started only there, and on another site its levels may differ. Of the seven sites that Ga has, only three were calculated.", "VASP then ran HSE06 on two of the defect's structures and on the perfect cell, with the atoms held. Those are the states that were stable in r²SCAN or might become so, and the hybrid hasn't tested any other charge. The valence-band top is the perfect cell's highest level, moved by r²SCAN's step from its k-point to the true top, and the gap of 4.4 eV is HSE06's by our DFT code.", "Its levels in HSE06 aren't settled, since the study in r²SCAN, with self-interaction taken out, traps a hole on it, and the hybrid binds it less than that study does, and by under 0.6 eV if at all, on a structure from that study.", "Counting from the valence-band top, the study from r²SCAN's energies, in the same gap, has (+1/0) at 0.83 eV. That study's energy at a charge of +1 isn't plain r²SCAN's, whose self-interaction tends to spread a carrier. The trapped hole's energy is taken from its orbital, as calculated in the same structure without that carrier.", "These further numbers aren't settled. By HSE06's own states, at +1 and 0, (+1/0) lies 0.38 eV above the valence-band top."]}, "run_times": {"this_property": ["Our DFT code, r²SCAN single point (40 atoms, 3×3×3 k-mesh): 16 s on 4 vCPUs (AMD EPYC 9R45).", "Our DFT code, HSE06 single point with band energies (40 atoms, 18 k-points, bands at 1 k-point): 4.1 min on 16 vCPUs (AMD EPYC).", "Our DFT code, r²SCAN single point with band energies (40 atoms, 48 k-points, bands at 4 k-points): 19 s on 16 vCPUs (AMD EPYC).", "Our DFT code, r²SCAN DFPT Γ-point phonons, permittivity and Born charges with their ground state (40 atoms, 3×3×3 k-mesh, further k-points of its own for the field's response): 4.3 min on 16 vCPUs (AMD EPYC).", "pydefect, finite-size charge corrections, 22 runs: 2 to 7 s each on 4 vCPUs, summing to 68 s.", "Its runs, timed or not, include those on the perfect crystal, and the semilocal search for the defect's structures."]}}